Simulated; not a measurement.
{"formula": "K2ZrI4Cl2", "space_group": "C2/m", "property": "electric field gradients and quadrupole couplings", "method": {"name": "r²SCAN+rVV10", "program": "dft", "known_error": "In our tests on 74 crystals, 83 quadrupole couplings of various elements lay typically 10% from the measured ones, and within 25% four times in five, though small ones can be far off."}, "notes": ["The gradients are for atoms at rest. Vzz is the tensor's principal value of largest size. A coupling is the size of eQVzz/h, for the isotope's tabulated quadrupole moment Q (Stone, IAEA, INDC(NDS)-0833, 2021).", "Spin–orbit coupling is left out, which can move the gradients at and beside I. In our tests it moved some heavy elements' by next to nothing, and Bi's in Bi₂Se₃ by over half.", "The remaining notes are on the crystal's structure and ground state.", "The gap of a halide in r²SCAN+rVV10 is typically 25 to 35% too narrow, by our tests."], "structure": {"cell": {"a": 12.801, "b": 8.094, "c": 8.051, "beta": 129.01}, "sites": [["K", "4i", 0.2501, 0, 0.7927], ["Zr", "2a", 0, 0, 0], ["I", "8j", 0.0366, 0.2507, 0.2858], ["Cl", "4i", 0.2411, 0, 0.1828]], "relaxed_in": "r²SCAN+rVV10", "starting_structure": "a calculated one from the Alexandria database"}, "values": {"sites": {"K": {"Vzz_1e21_V_per_m2": -0.83, "asymmetry": 0.21, "isotope": "39K", "quadrupole_coupling_size_MHz": 1.21, "highest_NQR_line_MHz": 0.609}, "Zr": {"Vzz_1e21_V_per_m2": -9.17, "asymmetry": 0.03, "isotope": "91Zr", "quadrupole_coupling_size_MHz": 39.0, "highest_NQR_line_MHz": 11.7}, "I": {"Vzz_1e21_V_per_m2": 17.9, "asymmetry": 0.47, "isotope": "127I", "quadrupole_coupling_size_MHz": 297, "highest_NQR_line_MHz": 85.7}, "Cl": {"Vzz_1e21_V_per_m2": 3.83, "asymmetry": 0.01, "Vzz_axis": "towards a neighbouring Zr", "isotope": "35Cl", "quadrupole_coupling_size_MHz": 7.57, "highest_NQR_line_MHz": 3.79}}}, "ground_state": {"method": "r²SCAN+rVV10", "program": "dft", "energy_above_hull_meV_per_atom": 17, "magnetic_order": "none"}, "notes_on_the_results": {"notes": ["By Löwdin's projections, Cl's p orbital along the axis of Vzz holds 1.77 electrons, and the two across it 1.86 each on average. These counts move charge from anions to cations, so they compare only between sites with like neighbours, and to about 0.03 electron. In our tests an imbalance of under 0.2 electron followed the gradient poorly."]}, "run_times": {"this_property": ["r²SCAN+rVV10 single point with electric field gradients (9 atoms, 5×5×5 k-mesh): 30 s on 4 vCPUs (Intel Xeon).", "r²SCAN+rVV10 single point (9 atoms, 5×5×5 k-mesh): 57 s on 4 vCPUs (Intel Xeon).", "Together these used 5.8 vCPU-minutes."]}}